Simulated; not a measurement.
{"material": "amorphous As₃₈Se₆₂", "family": "selector and phase-change alloys", "design": {"base": "Se", "second": "As", "second_percent": 38, "third": null, "third_percent": 0, "fourth": null, "fourth_percent": 0}, "nominal_atomic_percent": {"As": 38.0, "Se": 62.0}, "method": "A learned potential (a NEP) cooled 6 melts of about 100 atoms (starting temperature 1200 K) at 0.7 K/ps, under 0.3 GPa, and another, PET-MAD, annealed them. r²SCAN+rVV10 then relaxed each glass's atoms and volume at 0 K. The melts were cooled under a load, which was chosen to bring six trial glasses near their measured densities. So fast a quench leaves more disorder than a real glass has, and the composition may really crystallise or unmix. VASP then calculated the cells in r²SCAN+rVV10 at one k-point, without spin. A cell counts as relaxed if no force is over 0.15 eV/Å. A learned potential proposes how the ions follow a strain or a field, and directions in which it slides are pinned. That can leave one cell's modulus a fifth too high. The moduli are Voigt's averages, an upper bound. Neighbours are counted within 0.4 Å of the sum of their covalent radii but not across four-membered rings, and their means are over the atoms. The mean bond length averages each kind of bond's median. The formation energy is from the elements' crystals and molecules, whose runs had their own cutoff and k-meshes, with no correction. The electrons' responses are plain r²SCAN's. The spectrum is of independent electrons on a finer mesh, with the empty bands raised by HSE06's shift. Tauc's line is fitted where α is 100,000 to 400,000 per cm. The index is at 1550 nm, from that spectrum alone. The index leaves out the defects' absorption, below the Tauc gap or under 0.25 eV in r²SCAN. A nearly gapless cell's index can be a fifth from the others'.", "check_against_measurements": {"summary": "Against measurements on chalcogenide films and glasses, this method's mean error, and its root-mean-square error in a change, were: density 3% low and 4% (32 cases, and 1 with no value); Young's modulus 14% low and 20% (32 cases); index 7% high and 11% (18 cases); dielectric constant κ 4% high and 24% (8 cases, and 2 with no value); Tauc gap 22% low and 29% (27 cases). Over amorphous materials of all sorts, they were 1% high and 2% for 50 bond lengths, and 1% high and 13% for 53 coordination numbers. Between like materials the Tauc gap did no better than predicting no change. There were too few cases to judge dielectric constant κ. No formation energy or thermal conductivity was compared.", "properties": {"density": {"bar": "met", "least_change_taken_as_resolved": "10%"}, "Young's modulus": {"bar": "missed, with an error in a change of 20%, against a bar of 13% and 44% for predicting no change", "least_change_taken_as_resolved": "22%"}, "refractive index": {"bar": "missed, with an error in a change of 11%, against a bar of 3.5% and 22% for predicting no change", "least_change_taken_as_resolved": "13%"}, "mean bond length": {"bar": "missed, with an error in a change of 2.7% among films, against a bar of 2% and 22% for predicting no change", "least_change_taken_as_resolved": "4%"}, "mean coordination number": {"bar": "missed, with an error in a change of 13% (15% among films), against a bar of 10% and 69% for predicting no change", "least_change_taken_as_resolved": "17%"}}, "failed": {"Tauc gap, between like materials": "an error in a change of 29%, against a bar of 9% and 24% for predicting no change"}}, "remarks": ["Tauc's line is fitted to the cells' mean r²SCAN spectrum of independent electrons, raised by that much, where α is 100,000 to 400,000 cm⁻¹."], "density_g_per_cm3": {"mean": 4.422, "standard_error": 0.006, "cells": 6}, "youngs_modulus_gpa": {"mean": 14.038, "standard_error": 0.693, "cells": 6}, "refractive_index": {"mean": 2.862, "standard_error": 0.015, "cells": 4}, "static_dielectric_constant": {"mean": 11.34, "standard_error": 0.063, "cells": 3}, "tauc_gap_ev": {"mean": 1.544, "standard_error": 0.04, "cells": 4}, "mean_coordination": {"mean": 2.377, "standard_error": 0.003, "cells": 6}, "mean_bond_length_angstrom": {"mean": 2.424, "standard_error": 0.001, "cells": 6}, "formation_energy_ev_per_atom": {"mean": -0.031, "standard_error": 0.002, "cells": 6}, "reuss_lower_bound_on_youngs_modulus_gpa": 11.801, "neighbours": {"As": {"As": {"number": 0.149, "median_distance_angstrom": 2.525}, "Se": {"number": 2.851, "median_distance_angstrom": 2.426}}, "Se": {"As": {"number": 1.747, "median_distance_angstrom": 2.426}, "Se": {"number": 0.247, "median_distance_angstrom": 2.352}}}, "spectrum": {"note": "Near and below the gap it includes the defect states that so fast a quench leaves.", "photon_energy_ev": [0.5, 1.0, 1.5, 2.0, 2.5, 3.0, 3.5, 4.0, 4.5], "epsilon_2": [0.0, 0.611, 0.181, 1.666, 4.997, 7.918, 9.334, 10.004, 9.93]}, "notes_on_the_results": {"remarks": ["Cell 3 gave no response to a field. Its gap in r²SCAN is under 0.25 eV, which is too narrow for a finite field.", "HSE06's highest filled and lowest empty levels at Γ, which may be a defect's, lie 1.72, 1.54, 0.16, 1.69 eV apart in the cells. It puts the six levels on each side of the gap 0.49 eV further apart, on average, than r²SCAN does.", "The cells' own indices are 2.837, 2.896, 2.836, 2.879, and those cells' mean density is 4.422 g/cm³."]}, "run_times": ["melt and quench on a learned NEP in LAMMPS, and an anneal on PET-MAD-S 1.6, 6 runs (100 atoms): 657 to 1,009 s each on 4 vCPUs (AMD EPYC, Intel Xeon).", "r²SCAN+rVV10 relaxation in VASP, 6 runs (100 atoms): 292 to 2,862 s each on 16 vCPUs (AMD EPYC, Intel Xeon).", "r²SCAN response to a field in VASP, 3 runs (100 atoms): 1,009 to 1,067 s each on 16 vCPUs (Intel Xeon).", "r²SCAN+rVV10 force constants in VASP, 3 runs (100 atoms): 443 to 638 s each on 16 vCPUs (AMD EPYC, Intel Xeon).", "r²SCAN+rVV10 elastic constants in VASP, 6 runs (100 atoms): 639 to 935 s each on 16 vCPUs (AMD EPYC, Intel Xeon).", "HSE06 levels in VASP, 4 runs (100 atoms): 150 to 204 s each on 16 vCPUs (Intel Xeon).", "r²SCAN optical spectrum in VASP, 4 runs (100 atoms): 371 to 1,327 s each on 16 vCPUs (AMD EPYC, Intel Xeon).", "r²SCAN response to a field in VASP, with no result: 55 s on 16 vCPUs (Intel Xeon)."]}